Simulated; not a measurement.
{"formula": "K2Ca3Cl8", "space_group": "C2/m", "property": "orbital make-up of the electronic states", "method": {"name": "r²SCAN+rVV10, with Löwdin's projections of the states", "program": "our DFT code", "known_error": "In our tests on 61 crystals, our DFT code and VASP agreed within 0.05 eV on a centre and 1 point on a share nine times in ten, but another choice of orbitals often changes a share by 10 to 60% of itself, and typically moves a centre by 0.1 eV, or by 0.3 for an early metal's d and 0.7 for a metal's p."}, "notes": ["Our DFT code projects the states on free atoms' orbitals, made orthogonal by Löwdin's method, and our own script averages over energy, so counts and shares are approximate.", "A shell's centre is the mean energy of the middle 80% of its filled states, over all its element's atoms, and its marks are the means around their 10% and 90% points. Its count includes its share of the bonds, so a formally empty shell has one too.", "Energies are from the valence-band top, and states are counted down to −17 eV. A shell may have gaps between its marks, so its centre is a mean and needn't be a level. Weight in a distant band can pull a mark far out, and the centre too.", "The shares of the highest filled and the lowest empty state are means over any states that are degenerate with them. Those within 0.3 eV can differ, since a flatter band nearby can outweigh that state.", "The empty d shell of Ca is projected on for the shares, and not for the counts.", "The d shell of Ca is wide enough to take in part of the neighbours' states, so its weight in the filled states can be too high.", "The remaining notes are on the crystal's structure and ground state.", "The gap of a halide in r²SCAN+rVV10 is typically 25 to 35% too narrow, by our tests."], "caution": "Some of these results are doubtful; see the notes after them.", "structure": {"cell": {"a": 14.917, "b": 8.176, "c": 6.962, "beta": 109.35}, "sites": [["K", "4i", 0.2697, 0, 0.8393], ["Ca", "2a", 0, 0, 0], ["Ca", "4h", 0, 0.2599, 0.5], ["Cl", "4i", 0.1029, 0, 0.4098], ["Cl", "4i", 0.3863, 0, 0.5493], ["Cl", "8j", 0.1084, 0.2273, 0.898]], "relaxed_in": "r²SCAN+rVV10", "starting_structure": "a calculated one from the Open Quantum Materials Database"}, "values": {"filled_shells": {"K 3p": {"electrons_per_atom": 6.0, "centre_eV": -10.85, "lower_mark_eV": -10.9, "upper_mark_eV": -10.8}, "Cl 3p": {"electrons_per_atom": 5.8, "centre_eV": -0.9, "lower_mark_eV": -1.8, "upper_mark_eV": -0.2}}, "shares_within_0.3_eV_of_the_valence_band_top_percent": {"Cl 3p": 98, "Ca 3d": 1, "the rest": 1}, "shares_within_0.3_eV_of_the_conduction_band_bottom_percent": {"Ca 3d": 48, "Cl 3p": 3, "the rest": 49}, "shares_of_the_highest_filled_state_percent": {"Cl 3p": 99, "the rest": 1}, "shares_of_the_lowest_empty_state_percent": {"Ca 3d": 17, "Cl 3p": 1, "the rest": 83}}, "ground_state": {"method": "r²SCAN+rVV10", "program": "our DFT code", "energy_above_hull_meV_per_atom": 31, "magnetic_order": "none"}, "notes_on_the_results": {"notes": ["The highest energy at which K 3p holds most of the states is −10.75 eV, and the next band begins 8.65 eV above that.", "The rest of the states lies in shells that aren't named, such as most elements' outer s, or in no orbital, as between the atoms. At the conduction-band bottom it is so large that the named shells are a poor description. Most metals' empty p shells aren't projected on, so their neighbours' counts and shares take in part of that weight."]}, "run_times": {"this_property": ["Our DFT code, r²SCAN+rVV10 single point with density of states, 2 runs (13 atoms, 4×4×4 k-mesh, 576-point k-mesh for the density of states): 25 s each on 16 vCPUs (AMD EPYC).", "Of these, the runs added for the analysis of the shells (methods run: r²SCAN+rVV10) used 6.7 vCPU-minutes.", "Of these, the runs added for the analysis of the band edges (methods run: r²SCAN+rVV10) used 6.7 vCPU-minutes.", "A calculation may also rest on runs that weren't added for it."]}}